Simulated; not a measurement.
{"formula": "Pb3(PO4)2", "space_group": "R-3m", "property": "effective masses", "method": {"name": "r²SCAN+rVV10 without spin–orbit coupling or phonons, as the bare bands' conductivity masses, averaged over each edge's carriers at 300 K", "program": "The DFT code and BoltzTraP2 26.3.1", "known_error": "Without spin–orbit coupling, masses in compounds of Tl, Pb, Bi, Po or At can be far off, and in our tests on two lead chalcogenides were about four times the measured ones or more."}, "notes": ["A carrier's mass is the harmonic mean over directions.", "The distance to the next band is the least at one k-point, among the states within 0.1 eV of the edge.", "Spin–orbit coupling on its heavy atoms can change the masses markedly.", "Coordinates of k are in the reciprocal axes of the conventional cell.", "The remaining notes are on the crystal's structure and ground state.", "The gap in r²SCAN+rVV10 is typically 20 to 30% too narrow, by our tests.", "With spin–orbit coupling a gap in r²SCAN+rVV10 is usually too narrow, so it needn't be nearer the real one than the gap without."], "caution": "The crystal's structure or ground state is in some doubt; see the notes after the results.", "structure": {"cell": {"a": 5.454, "c": 20.163}, "sites": [["Pb", "3a", 0, 0, 0], ["Pb", "6c", 0, 0, 0.2111], ["P", "6c", 0, 0, 0.4042], ["O", "6c", 0, 0, 0.3279], ["O", "18h", 0.1542, 0.8458, 0.5698]], "relaxed_in": "r²SCAN+rVV10", "starting_structure": "a calculated one from the Materials Project"}, "values": {"electron_mass_mₑ": 0.61, "electron_masses_by_direction_mₑ": {"in the ab plane": 0.55, "along c": 0.8}, "electron_density_of_states_mass_mₑ": 2.0, "effective_density_of_conduction_states_at_300_K_per_cm3": 7e+19, "conduction_bottom_at": "near k = (0, 0.41, 0.21)", "distance_to_the_next_conduction_band_eV": 0.9, "hole_mass_mₑ": 1.8, "hole_masses_by_direction_mₑ": {"in the ab plane": 1.8, "along c": 1.8}, "hole_density_of_states_mass_mₑ": 7.4, "effective_density_of_valence_states_at_300_K_per_cm3": 5.1e+20, "valence_top_at": "near k = (0.14, 0.43, 1)", "distance_to_the_next_valence_band_eV": 0.66}, "ground_state": {"method": "r²SCAN+rVV10", "program": "dft", "energy_above_hull_meV_per_atom": 5, "magnetic_order": "none"}, "notes_on_the_results": {"notes": ["The remaining notes are on the crystal's structure and ground state.", "The crystal lies 5 meV per atom above another structure of this formula, a measured one (COD 2102242) in space group C2/c."]}, "run_times": {"this_property": ["r²SCAN+rVV10 single point with band energies, 2 runs (13 atoms, 108 k-points): 8 s (bands at 2 k-points) and 11 s (bands at 40 k-points) on 4 vCPUs (AMD EPYC).", "r²SCAN+rVV10 single point with band energies, 4 runs (13 atoms, 108 k-points): from 8 s (bands at 226 k-points) to 10 s (bands at 320 k-points) on 16 vCPUs (AMD EPYC), summing to 35 s.", "BoltzTraP2, band interpolation and Boltzmann transport (13 atoms, 2 bands, 479 irreducible k-points): 4 s on 4 vCPUs (Intel Xeon).", "Together these used 11 vCPU-minutes."]}}